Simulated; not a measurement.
{"formula": "K2LiAgCl4", "space_group": "Imma", "property": "refractive index and optical absorption", "method": {"name": "r²SCAN+rVV10 by independent particles, moved to HSE06's gap, without excitons, local fields, phonons or spin–orbit coupling", "program": "dft", "known_error": "In our tests on 54 crystals with direct gaps over 1.2 eV, it missed the refractive index measured below the gap by 3% on average, while Abbe numbers were about a quarter too high, and absorption near the edge was often only half the measured."}, "notes": ["The onsets rest on HSE06's gap, which is too narrow in such halides, and leave out excitons, which lower a real edge and so take back part of that error. In our tests on five, that gap lay from 1.5 eV under the measured edge of absorption to 0.3 above it.", "The remaining notes are on the crystal's structure and ground state.", "r²SCAN+rVV10 puts Cu's and Ag's filled d levels too high, so such a compound's gap is typically 1 to 2 eV too narrow, and can close."], "structure": {"cell": {"a": 8.03, "b": 8.277, "c": 11.542}, "sites": [["K", "4a", 0, 0, 0], ["K", "4c", 0.25, 0.25, 0.25], ["Li", "4d", 0.25, 0.25, 0.75], ["Ag", "4b", 0, 0, 0.5], ["Cl", "8h", 0, 0.0317, 0.741], ["Cl", "8i", 0.2293, 0.25, 0.5173]], "relaxed_in": "r²SCAN+rVV10", "starting_structure": "a calculated one from the Alexandria database"}, "values": {"refractive_index_at_long_wavelengths": 1.69, "electronic_permittivity": 2.86, "refractive_index_at_589_nm": 1.71, "refractive_index_at_589_nm_by_polarisation": {"along a": 1.71, "along b": 1.72, "along c": 1.71}, "birefringence_at_long_wavelengths": 0.015, "birefringence_at_589_nm": 0.017, "abbe_number": 45, "onset_of_direct_absorption_at_1_per_μm_eV": 5.51, "onset_above_band_gap_eV": 0.86, "onset_of_direct_absorption_at_10_per_μm_eV": 6.61, "direct_absorption_at_589_nm_per_μm": 0, "efficiency_of_an_ideal_solar_cell_0.5_μm_thick_by_direct_absorption_percent": 0.0}, "ground_state": {"method": "r²SCAN+rVV10", "program": "dft", "energy_above_hull_meV_per_atom": 51, "magnetic_order": "none"}, "notes_on_the_results": {"notes": ["Every transition is moved up by 1.05 eV, which makes the least direct gap 4.78 eV, as in HSE06. The band gap in HSE06 is 4.65 eV, and without phonons nothing is absorbed between the two.", "The transition across r²SCAN+rVV10's least direct gap, at Γ, is forbidden or nearly so: its Kane energy 2|p|²/m is under 0.01 eV. The first transition at that point whose mean Kane energy is 1 eV or more lies 1.35 eV higher.", "Direct absorption that is under 1 per μm, but can still matter in a thick piece, begins at the least direct gap of 4.78 eV.", "Some polarisation reaches 1 per μm at 5.47 eV, and at 5.57 eV all of them do, a spread of 0.10 eV. By axis, it is first reached at 5.49 eV along a, 5.47 eV along b and 5.57 eV along c.", "Up to 12 eV, the mean ε₂, smoothed by 0.1 eV, has peaks of 2.3 at 7.4 eV, 3.5 at 9.2 eV, 4.0 at 10.0 eV and 4.0 at 11.1 eV.", "The remaining notes are on the crystal's structure and ground state.", "The crystal's relaxation began in space group C2/c with 16 atoms in the primitive cell, and ended within 0.03 Å of the higher symmetry of space group Imma."]}, "run_times": {"this_property": ["HSE06 single point with band energies (16 atoms, 16 k-points, bands at 3 k-points): 27 s on 16 vCPUs (Intel Xeon).", "r²SCAN+rVV10 single point with independent-particle optics (16 atoms, 48 k-points, 139 bands, k·p interpolation between the k-points): 2.0 min on 4 vCPUs (Intel Xeon).", "r²SCAN+rVV10 single point with independent-particle optics (16 atoms, 48 k-points, 1 k-point for the optics, 36 empty bands): 58 s on 4 vCPUs (Intel Xeon).", "Together these used 19 vCPU-minutes."]}}